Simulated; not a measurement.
{"series": "Zr(N(CH3)2)2* + H* → Zr(N(CH3)2)* + HN(CH3)2*, on the clean faces of conductors", "what_changes": "the face", "about": "These values are gathered from the members' own records, and the series may have further members that aren't given here. A pair of members is compared in the methods that have both. The methods disagree on it if two put it in opposite orders, each by more than any stated margin, and it's otherwise too close to tell if one is within that margin. Signs are counted likewise. A percentage is null where the mean size is within the margin. Agreement between methods doesn't show that they're right.", "quantities": [{"quantity": "the reaction's energy, in eV", "methods_and_checks": ["Plane-wave PAW DFT. rev-vdW-DF2 made the structures and vibrations, from starts that learned potentials proposed, and r²SCAN+rVV10, optB88-vdW and RPBE are single points on those structures. optB88-vdW is close kin to rev-vdW-DF2, so their agreement shows little, and RPBE has no dispersion, so it binds large fragments too weakly. A star marks what is adsorbed. Each fragment is alone in its cell on a clean face, where a film that grows is crowded and rough. Energies are electronic, with no zero-point energy unless they say so. Against 9 binding energies of H, O and small molecules on Ru, Rh and Ir, derived from measurements, the mean absolute error was 0.33 eV (29% of the mean size) in rev-vdW-DF2, 0.49 (43%) in r²SCAN+rVV10, 0.33 (29%) in optB88-vdW and 0.29 (25%) in RPBE. In rev-vdW-DF2, all of them were too strong. RPBE's error is mostly that of NH₃ and two alkanes, which it binds too weakly or not at all. In rev-vdW-DF2, 7 differences between them of over 0.2 eV (0.61 on average) were 25% off, and 100% had the right sign. So rev-vdW-DF2 missed our pass mark (0.2 eV and 25%, with differences under 50% off and 85% right in sign). Trends between faces are barely tested. No measured case had a halogen, a precursor or a large ligand, or was on Mo or a compound. In all 26 whole reactions that were checked against tabulated enthalpies (of metal halides, carbonyls and RuO₄), all four methods put the way from the gaseous precursor to the film too far uphill, by a mean 1.6 to 1.9 eV a molecule (47% to 57% of the mean size). Their spread doesn't show this error, and how it's shared among the steps is unknown."], "members": [{"member": "D0₂₃-ZrAl₃(110)", "rev-vdW-DF2": 0.66, "r²SCAN+rVV10": 0.68, "optB88-vdW": 0.7, "RPBE": 0.11}, {"member": "ZrSi₂(021)", "rev-vdW-DF2": 0.49, "r²SCAN+rVV10": 0.49, "optB88-vdW": 0.54, "RPBE": 0.16}], "agreement": {"margin": 0.05, "all methods but RPBE": {"on_each_member's_sign": {"agree": 2, "disagree": 0}, "on_each_pair's_order": {"agree": 1, "disagree": 0}}, "all methods": {"on_each_member's_sign": {"agree": 2, "disagree": 0}, "on_each_pair's_order": {"agree": 0, "disagree": 0, "too_close_to_tell": 1}}, "r²SCAN+rVV10 against rev-vdW-DF2": {"on_each_member's_sign": {"agree": 2, "disagree": 0}, "on_each_pair's_order": {"agree": 1, "disagree": 0}, "mean_difference": 0.01, "mean_absolute_difference_as_percent_of_the_mean_size": 1.7, "mean_absolute_difference_in_changes_between_members_as_percent_of_their_mean_size": 11.8}, "optB88-vdW against rev-vdW-DF2": {"on_each_member's_sign": {"agree": 2, "disagree": 0}, "on_each_pair's_order": {"agree": 1, "disagree": 0}, "mean_difference": 0.045, "mean_absolute_difference_as_percent_of_the_mean_size": 7.8, "mean_absolute_difference_in_changes_between_members_as_percent_of_their_mean_size": 5.9}, "RPBE against rev-vdW-DF2": {"on_each_member's_sign": {"agree": 2, "disagree": 0}, "on_each_pair's_order": {"agree": 0, "disagree": 0, "too_close_to_tell": 1}, "mean_difference": -0.44, "mean_absolute_difference_as_percent_of_the_mean_size": 76.5, "mean_absolute_difference_in_changes_between_members_as_percent_of_their_mean_size": 129.4}}}, {"quantity": "the barrier, as the rise from the reactants to the highest of them, the top and the products, in eV", "methods_and_checks": ["Plane-wave PAW DFT. rev-vdW-DF2 made the structures and vibrations, from starts that learned potentials proposed, and r²SCAN+rVV10, optB88-vdW and RPBE are single points on those structures. optB88-vdW is close kin to rev-vdW-DF2, so their agreement shows little, and RPBE has no dispersion, so it binds large fragments too weakly. A star marks what is adsorbed. Each fragment is alone in its cell on a clean face, where a film that grows is crowded and rough. Energies are electronic, with no zero-point energy unless they say so. Against 15 barriers of small molecules on Ru, Rh, Ir and NiAl, derived from measurements (three are those of functionals that match molecular beams, one of them RPBE), the mean absolute error was 0.41 eV (46% of the mean size) in rev-vdW-DF2, 0.50 (55%) in r²SCAN+rVV10, 0.35 (39%) in optB88-vdW and 0.16 (18%) in RPBE. On average rev-vdW-DF2 put the 7 from the gas 0.56 eV (77%) too low, the 5 splittings on the surface 0.29 eV (31%) too low and the 3 recombinations 0.28 eV (22%) too high. In rev-vdW-DF2, 29 differences between them of over 0.2 eV (0.87 on average) were 58% off, and 86% had the right sign. So rev-vdW-DF2 missed our pass mark (0.2 eV and 25%, with differences under 50% off and 85% right in sign). RPBE met it. Trends between faces are barely tested. No measured case had a halogen, a precursor or a large ligand, or was on Mo or a silicide. In all 26 whole reactions that were checked against tabulated enthalpies (of metal halides, carbonyls and RuO₄), all four methods put the way from the gaseous precursor to the film too far uphill, by a mean 1.6 to 1.9 eV a molecule (47% to 57% of the mean size). Their spread doesn't show this error, and how it's shared among the steps is unknown."], "members": [{"member": "D0₂₃-ZrAl₃(110)", "rev-vdW-DF2": 1.41, "r²SCAN+rVV10": 1.49, "optB88-vdW": 1.44, "RPBE": 0.97}, {"member": "ZrSi₂(021)", "rev-vdW-DF2": 1.11, "r²SCAN+rVV10": 1.2, "optB88-vdW": 1.14, "RPBE": 1.03}], "agreement": {"margin": 0.05, "all methods but RPBE": {"on_each_member's_sign": {"agree": 2, "disagree": 0}, "on_each_pair's_order": {"agree": 1, "disagree": 0}}, "all methods": {"on_each_member's_sign": {"agree": 2, "disagree": 0}, "on_each_pair's_order": {"agree": 0, "disagree": 1}}, "r²SCAN+rVV10 against rev-vdW-DF2": {"on_each_member's_sign": {"agree": 2, "disagree": 0}, "on_each_pair's_order": {"agree": 1, "disagree": 0}, "mean_difference": 0.085, "mean_absolute_difference_as_percent_of_the_mean_size": 6.7, "mean_absolute_difference_in_changes_between_members_as_percent_of_their_mean_size": 3.3}, "optB88-vdW against rev-vdW-DF2": {"on_each_member's_sign": {"agree": 2, "disagree": 0}, "on_each_pair's_order": {"agree": 1, "disagree": 0}, "mean_difference": 0.03, "mean_absolute_difference_as_percent_of_the_mean_size": 2.4, "mean_absolute_difference_in_changes_between_members_as_percent_of_their_mean_size": 0.0}, "RPBE against rev-vdW-DF2": {"on_each_member's_sign": {"agree": 2, "disagree": 0}, "on_each_pair's_order": {"agree": 0, "disagree": 1}, "mean_difference": -0.26, "mean_absolute_difference_as_percent_of_the_mean_size": 20.6, "mean_absolute_difference_in_changes_between_members_as_percent_of_their_mean_size": 120.0}}}]}